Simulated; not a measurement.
{"series": "The (21-33) twin boundary in hcp crystals", "what_changes": "the crystal", "about": "These values are gathered from the members' own records, and the series may have further members that aren't given here. A pair of members is compared in the methods that have both. The methods disagree on it if two put it in opposite orders, each by more than any stated margin, and it's otherwise too close to tell if one is within that margin. Signs are counted likewise. A percentage is null where the mean size is within the margin. Agreement between methods doesn't show that they're right.", "quantities": [{"quantity": "the boundary's energy, in J/m²", "methods_and_checks": [{"for": ["Co"], "about": "DFT at 0 K in the DFT code, on the lowest form that a search with potentials found, but for any that was set aside. The parted faces keep the boundary's repeat, with no larger reconstruction, and may keep part of the boundary. This sort missed its lab check, of clean boundaries in metals. The median of three of our higher-energy boundaries stood for a polycrystal. The energies were measured hot, and ours are at 0 K. Works of separation are unchecked."}, {"for": ["Hf", "Os", "Re", "Ru", "Ti", "Zr"], "about": "DFT at 0 K in the DFT code, on the lowest form that a search with potentials found, but for any that was set aside. r²SCAN relaxed it, and PBEsol and RPBE are single points, scaled to their own bulk volumes. The parted faces keep the boundary's repeat, with no larger reconstruction, and may keep part of the boundary. This sort missed its lab check, of clean boundaries in metals. The median of three of our higher-energy boundaries stood for a polycrystal. The energies were measured hot, and ours are at 0 K. Works of separation are unchecked."}], "members": [{"member": "Co"}, {"member": "Hf", "note": "The grains are distorted even in their middles (an atom's neighbours lie up to 0.14 Å from their places), so the two boundaries interact. ", "r²SCAN": 0.917, "PBEsol": 0.822, "RPBE": 0.814}, {"member": "Os", "r²SCAN": 2.401, "PBEsol": 2.496, "RPBE": 2.206}, {"member": "Re", "r²SCAN": 1.503, "PBEsol": 1.63, "RPBE": 1.451}, {"member": "Ru", "r²SCAN": 1.919, "PBEsol": 2.039, "RPBE": 1.749}, {"member": "Ti", "note": "In our r²SCAN single points the ω phase lies about 15 meV an atom below hcp, so an ω-like core would be favoured. Few or none of the search's random starts led straight to this form, so a lower one may well exist. The grains are distorted even in their middles (an atom's neighbours lie up to 0.19 Å from their places), so the two boundaries interact. 60% of the cell's atoms fit neither grain, so this is a wide layer, perhaps of another phase, whose energy needn't be a sharp boundary's and may depend on the cell.", "r²SCAN": 0.747, "PBEsol": 0.711, "RPBE": 0.738}, {"member": "Zr", "note": "In our r²SCAN single points the ω phase lies about 15 meV an atom below hcp, so an ω-like core would be favoured. The grains are distorted even in their middles (an atom's neighbours lie up to 0.16 Å from their places), so the two boundaries interact. ", "r²SCAN": 0.67, "PBEsol": 0.603, "RPBE": 0.608}]}, {"quantity": "the work of separation, in J/m²", "methods_and_checks": [{"for": ["Co"], "about": "DFT at 0 K in the DFT code, on the lowest form that a search with potentials found, but for any that was set aside. The parted faces keep the boundary's repeat, with no larger reconstruction, and may keep part of the boundary. This sort missed its lab check, of clean boundaries in metals. The median of three of our higher-energy boundaries stood for a polycrystal. The energies were measured hot, and ours are at 0 K. Works of separation are unchecked."}, {"for": ["Hf", "Os", "Re", "Ru", "Ti", "Zr"], "about": "DFT at 0 K in the DFT code, on the lowest form that a search with potentials found, but for any that was set aside. r²SCAN relaxed it, and PBEsol and RPBE are single points, scaled to their own bulk volumes. The parted faces keep the boundary's repeat, with no larger reconstruction, and may keep part of the boundary. This sort missed its lab check, of clean boundaries in metals. The median of three of our higher-energy boundaries stood for a polycrystal. The energies were measured hot, and ours are at 0 K. Works of separation are unchecked."}], "members": [{"member": "Co"}, {"member": "Hf", "note": "The grains are distorted even in their middles (an atom's neighbours lie up to 0.14 Å from their places), so the two boundaries interact. ", "r²SCAN": 3.32, "PBEsol": 3.41, "RPBE": 2.81}, {"member": "Os", "r²SCAN": 5.67, "PBEsol": 5.95, "RPBE": 4.83}, {"member": "Re", "r²SCAN": 5.93, "PBEsol": 6.23, "RPBE": 5.16}, {"member": "Ru", "r²SCAN": 4.87, "PBEsol": 5.2, "RPBE": 4.04}, {"member": "Ti", "note": "In our r²SCAN single points the ω phase lies about 15 meV an atom below hcp, so an ω-like core would be favoured. Few or none of the search's random starts led straight to this form, so a lower one may well exist. The grains are distorted even in their middles (an atom's neighbours lie up to 0.19 Å from their places), so the two boundaries interact. 60% of the cell's atoms fit neither grain, so this is a wide layer, perhaps of another phase, whose energy needn't be a sharp boundary's and may depend on the cell.", "r²SCAN": 3.47, "PBEsol": 3.86, "RPBE": 3.08}, {"member": "Zr", "note": "In our r²SCAN single points the ω phase lies about 15 meV an atom below hcp, so an ω-like core would be favoured. The grains are distorted even in their middles (an atom's neighbours lie up to 0.16 Å from their places), so the two boundaries interact. ", "r²SCAN": 3.01, "PBEsol": 3.16, "RPBE": 2.59}]}, {"quantity": "the excess volume, in Å³/Å²", "methods_and_checks": [{"for": ["Co"], "about": "DFT at 0 K in the DFT code, on the lowest form that a search with potentials found, but for any that was set aside. The parted faces keep the boundary's repeat, with no larger reconstruction, and may keep part of the boundary. This sort missed its lab check, of clean boundaries in metals. The median of three of our higher-energy boundaries stood for a polycrystal. The energies were measured hot, and ours are at 0 K. Works of separation are unchecked."}, {"for": ["Hf", "Os", "Re", "Ru", "Ti", "Zr"], "about": "DFT at 0 K in the DFT code, on the lowest form that a search with potentials found, but for any that was set aside. r²SCAN relaxed it, and PBEsol and RPBE are single points, scaled to their own bulk volumes. The parted faces keep the boundary's repeat, with no larger reconstruction, and may keep part of the boundary. This sort missed its lab check, of clean boundaries in metals. The median of three of our higher-energy boundaries stood for a polycrystal. The energies were measured hot, and ours are at 0 K. Works of separation are unchecked."}], "members": [{"member": "Co"}, {"member": "Hf", "note": "The grains are distorted even in their middles (an atom's neighbours lie up to 0.14 Å from their places), so the two boundaries interact. ", "r²SCAN": 0.2}, {"member": "Os", "r²SCAN": 0.29}, {"member": "Re", "r²SCAN": 0.12}, {"member": "Ru", "r²SCAN": 0.26}, {"member": "Ti", "note": "In our r²SCAN single points the ω phase lies about 15 meV an atom below hcp, so an ω-like core would be favoured. Few or none of the search's random starts led straight to this form, so a lower one may well exist. The grains are distorted even in their middles (an atom's neighbours lie up to 0.19 Å from their places), so the two boundaries interact. 60% of the cell's atoms fit neither grain, so this is a wide layer, perhaps of another phase, whose energy needn't be a sharp boundary's and may depend on the cell.", "r²SCAN": 0.04}, {"member": "Zr", "note": "In our r²SCAN single points the ω phase lies about 15 meV an atom below hcp, so an ω-like core would be favoured. The grains are distorted even in their middles (an atom's neighbours lie up to 0.16 Å from their places), so the two boundaries interact. ", "r²SCAN": 0.15}]}]}